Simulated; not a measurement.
{"formula": "Cr5B3", "space_group": "I4/mcm", "property": "core-level shift in X-ray photoemission", "of": {"line": "B 1s", "reference": "ZrB₂, in space group 191"}, "method": {"name": "r²SCAN without spin–orbit coupling, with a core electron lifted to the Fermi level on one atom in a supercell of 64 atoms, and the valence electrons relaxed (ΔSCF). Our own script subtracts the reference crystal's result", "program": "VASP 6.6.1", "known_error": "In our tests on 43 lines of metals it missed the measured shifts by 0.3 eV on average, and Pd's and Pt's in intermetallics were about 0.6 too high."}, "notes": ["The sites of B are numbered as the structure lists them, and a value without a site is the mean over its atoms.", "A positive shift is a higher binding energy than the reference's. The initial-state part is from the level's depth in the ground state, and the screening part is positive where the hole is screened less well than in the reference. Satellites, vibrations and surfaces are left out.", "The level's depth is from the crystal's own cell, and the screening part from two runs of the supercell with the same settings, with the hole and without. There the hole's atom is a species of its own, and the others may have softer PAW files.", "The reference was calculated at its measured structure.", "The remaining notes are on the crystal's structure and ground state.", "r²SCAN puts the magnetic metals Cr, Fe and Co too low in energy beside many of their compounds, so one that has been made can seem unstable, most of all where that element is among its competing phases."], "values": {"binding_energy_from_the_fermi_level_eV": 187.37, "binding_energy_shift_eV": -0.53, "initial_state_part_eV": -0.3, "screening_part_eV": -0.23, "binding_energy_from_the_fermi_level_by_site_eV": {"B1": 187.59, "B2": 187.26}, "binding_energy_shift_by_site_eV": {"B1": -0.31, "B2": -0.64}, "initial_state_part_by_site_eV": {"B1": -0.01, "B2": -0.44}, "screening_part_by_site_eV": {"B1": -0.3, "B2": -0.19}, "counted_from": "the Fermi level", "reference_counted_from": "the Fermi level"}, "structure": {"cell": {"a": 5.41, "c": 9.862}, "sites": [["Cr", "4c", 0, 0, 0], ["Cr", "16l", 0.1714, 0.6714, 0.1459], ["B", "4a", 0, 0, 0.25], ["B", "8h", 0.3819, 0.8819, 0]], "relaxed_in": "r²SCAN", "starting_structure": "a calculated one from the Materials Project"}, "ground_state": {"method": "r²SCAN", "program": "our DFT code", "energy_above_hull_meV_per_atom": 39, "magnetic_order": "none"}, "run_times": {"this_property": ["VASP, r²SCAN ground state with its core levels, 2 runs: 29 s (3 atoms, 8,379 k-points) and 2.0 min (16 atoms, 600 k-points) on 16 vCPUs (AMD EPYC).", "VASP, r²SCAN ΔSCF core-level binding energy from a ground state and a core-hole run, 3 runs: from 5.5 min (64 atoms, 36 k-points) to 12 min (81 atoms, 48 k-points) on 16 vCPUs (AMD EPYC), summing to 30 min.", "Together these used 8.7 vCPU-hours.", "Its runs, timed or not, include those on its reference."]}}